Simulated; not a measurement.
{"material": "amorphous Dy₀.₆Al₀.₄O₀.₉₁N₀.₃₉ on monolayer MoSe₂", "family": "amorphous insulators on monolayer channels", "design": {"channel": "MoSe2", "host": "Dy", "guest": "Al", "share": 0.4, "nitrogen": 0.3}, "what": "one periodic stack of amorphous Dy₀.₆Al₀.₄O₀.₉₁N₀.₃₉ and monolayer MoSe₂, with two interfaces", "formula": "Al23Dy34Mo12H8N23O55Se24", "method": "A stack is periodic, with one perfect trigonal prismatic sheet of 12 formula units between the two faces of a film of the insulator. The film was melted and quenched alone by the learned potential PET-MAD, with every mass set to 25 u, and four hydrogens on each face, which extra anions balance (two H₂O in an oxide). Restraints kept it within 21 Å, the anions apart, and each hydrogen on an anion near its face. That potential, with D3's dispersion, laid the sheet on the film and set the stack's height. Then r²SCAN+rVV10 relaxed its atoms for up to about eight steps at Γ, and r²SCAN at one other k-point lined up the sheet and the film's middle by the potentials at their atoms. The insulator's edges are medians over 6 cells of the glass alone, which PET-MAD quenched and r²SCAN relaxed. They are from PBE0 with 1/ε∞ of exact exchange, in one snapshot of PET-MAD's zero-point and 300 K vibrations. The sheet is cut from the 2H crystal, as r²SCAN+rVV10 relaxes that. Its edges are the free sheet's in HSE06, each moved as spin–orbit coupling moves r²SCAN's. The code is our DFT code, but for the crystal, the spin–orbit shifts and the glass's ε∞, which are VASP's.", "check_against_measurements": {"summary": "This method failed its check, against 20 barriers for holes by photoemission on MoS₂ and WS₂ of one or more layers. A change of insulator was 1.31 eV off (root mean square), where 0.5 was allowed and predicting no change gives 1.28. The values were 1.0 eV off, and the worst, one each of TiO₂ and ZnO, 2.5 eV. Three changes of channel on silica were 0.95 eV off, against 0.57. Six conduction edges by internal photoemission were from 0.4 eV too low to 1.4 eV too high. These figures are from before hydrogen was tethered to the anions in the melt. The channel's gap, which the barrier for electrons subtracts, is unchecked, as are the density, the permittivity and the bonds.", "properties": {}}, "known_limit": "Where our DFT code holds a lanthanide's 4f shell in the core, it uses pslibrary's PAW files with an added f projector. That projector was set by agreement with VASP, so a repeat in VASP isn't wholly independent.", "caveats": ["The barriers rest on the dipoles of the film's faces, which the potential and the assumed amount of hydrogen set, and the standard errors leave that out. The potential feels no long-range field, and nothing keeps a film unpolarised. So a stack's barriers are for the film's middle, between faces whose own can differ by 2 eV. An insulator that is grown on a sheet may meet it quite differently, and its screening of the sheet's gap isn't included.", "A stack has a gap if r²SCAN gives it over 0.3 eV at its one k-point. The others are averaged in, and the mean is unsound if they are the majority.", "The learned potential treated Dy as Y. DFT has Dy with its 4f shell in the core, so the edges leave out any 4f levels.", "By our own rule, a cell is partly crystallised if its cations' strongest Bragg peak is over half a perfect crystal's. Glassy ones have 0.15 to 0.4 of it, and some lie between.", "The hybrid's gaps of these glasses can miss those of real films by about 2 eV either way. Silica's is 9.9 eV against a measured 8.9 (Afanas'ev and Stesmans, 2000).", "The quick quench leaves defects in some films, such as molecules of water, or silicon with under four anions."], "this_stack": {"electron_barrier_ev": 1.924, "hole_barrier_ev": 0.381, "r2scan_gap_at_one_k_point_ev": 0.76}, "mean_of_all_stacks": {"electron_barrier_ev": 2.353, "hole_barrier_ev": -0.049, "percent_with_a_gap": 68.75}, "partly_crystallised": false, "strongest_bragg_peak_of_the_cations": 0.158, "closest_pair_across_without_hydrogen": {"atoms": "Se–O", "angstrom": 2.85}, "hydrogens_on_no_anion": 0, "oxygens_with_two_or_more_hydrogens": 0, "quench_ps": 14.7, "structure_from_learned_potential": {"lattice_angstrom": [[11.46, 0.0, 0.0], [-5.73, 9.924, 0.0], [0.0, 0.0, 26.397]], "sites_fractional": [["Mo", 0.1315, 0.6596, 0.0694], ["Se", 0.7932, 0.3246, 0.0053], ["Se", 0.7962, 0.3262, 0.1312], ["Mo", 0.2967, 0.993, 0.07], ["Se", 0.9635, 0.6601, 0.0086], ["Se", 0.9618, 0.6587, 0.1314], ["Mo", 0.1298, 0.1607, 0.0691], ["Se", 0.7967, 0.8269, 0.0054], ["Se", 0.792, 0.8249, 0.1292], ["Mo", 0.2949, 0.4928, 0.0679], ["Se", 0.962, 0.1582, 0.0055], ["Se", 0.9623, 0.1601, 0.1306], ["Mo", 0.4616, 0.8258, 0.0685], ["Se", 0.1287, 0.4937, 0.0052], ["Se", 0.1272, 0.49, 0.1303], ["Mo", 0.4628, 0.326, 0.0687], ["Se", 0.1307, 0.9946, 0.008], ["Se", 0.1287, 0.9939, 0.1325], ["Mo", 0.627, 0.6578, 0.0672], ["Se", 0.2964, 0.3257, 0.006], ["Se", 0.2962, 0.328, 0.1313], ["Mo", 0.7944, 0.9932, 0.0682], ["Se", 0.4614, 0.6602, 0.0047], ["Se", 0.4609, 0.658, 0.1304], ["Mo", 0.6286, 0.1591, 0.069], ["Se", 0.2955, 0.8273, 0.0063], ["Se", 0.2967, 0.825, 0.1325], ["Mo", 0.7933, 0.4904, 0.0686], ["Se", 0.4618, 0.1582, 0.0065], ["Se", 0.4634, 0.1609, 0.132], ["Mo", 0.9629, 0.8282, 0.0693], ["Se", 0.6282, 0.4909, 0.0051], ["Se", 0.6286, 0.4937, 0.131], ["Mo", 0.9611, 0.3259, 0.0674], ["Se", 0.6281, 0.9928, 0.0056], ["Se", 0.6275, 0.9913, 0.1315], ["Dy", 0.4687, 0.7018, 0.4382], ["O", 0.5306, 0.9731, 0.7382], ["Al", 0.3475, 0.6532, 0.2762], ["O", 0.0582, 0.5626, 0.5053], ["O", 0.7325, 0.2964, 0.7555], ["Al", 0.7967, 0.9445, 0.81], ["Al", 0.5223, 0.2158, 0.6355], ["Dy", 0.0964, 0.6799, 0.6895], ["O", 0.4435, 0.6186, 0.6198], ["N", 0.8505, 0.1236, 0.4068], ["O", 0.6203, 0.3625, 0.6777], ["Dy", 0.2213, 0.8569, 0.3254], ["O", 0.4763, 0.5267, 0.4055], ["O", 0.3277, 0.4453, 0.4981], ["N", 0.9272, 0.4464, 0.8707], ["O", 0.5991, 0.1137, 0.2973], ["N", 0.9048, 0.7264, 0.5375], ["O", 0.854, 0.548, 0.7219], ["Dy", 0.4488, 0.3121, 0.5284], ["Dy", 0.9904, 0.1721, 0.7343], ["Al", 0.6942, 0.1188, 0.7481], ["Dy", 0.4318, 0.7106, 0.8387], ["Dy", 0.8611, 0.1183, 0.5052], ["Dy", 0.4937, 0.7895, 0.6735], ["O", 0.3781, 0.0262, 0.3684], ["Dy", 0.6409, 0.5984, 0.8518], ["O", 0.1394, 0.2972, 0.8948], ["O", 0.7161, 0.5333, 0.3253], ["Dy", 0.5944, 0.9357, 0.2657], ["N", 0.0398, 0.8389, 0.6496], ["O", 0.22, 0.5594, 0.2311], ["O", 0.5492, 0.5338, 0.5529], ["O", 0.9208, 0.0061, 0.8615], ["Al", 0.4899, 0.5436, 0.7431], ["Dy", 0.2554, 0.9495, 0.6103], ["Al", 0.6785, 0.4198, 0.7394], ["Dy", 0.9362, 0.4828, 0.7915], ["N", 0.1852, 0.2808, 0.3997], ["O", 0.0028, 0.4011, 0.3843], ["Al", 0.1359, 0.6202, 0.5673], ["Dy", 0.8218, 0.2245, 0.3248], ["N", 0.6532, 0.0848, 0.5052], ["O", 0.8093, 0.1063, 0.2428], ["O", 0.6518, 0.795, 0.8291], ["O", 0.1428, 0.0122, 0.5523], ["O", 0.8942, 0.1451, 0.5872], ["Dy", 0.7233, 0.7181, 0.3107], ["Dy", 0.3057, 0.2135, 0.706], ["O", 0.6555, 0.2534, 0.3787], ["Dy", 0.5561, 0.5038, 0.6382], ["O", 0.2058, 0.1771, 0.7819], ["N", 0.8008, 0.1458, 0.6915], ["O", 0.5186, 0.7344, 0.52], ["Al", 0.3736, 0.9535, 0.7154], ["O", 0.0785, 0.2722, 0.2796], ["O", 0.3667, 0.819, 0.2849], ["Al", 0.9322, 0.7735, 0.4044], ["N", 0.5803, 0.4716, 0.7786], ["O", 0.4287, 0.2951, 0.6112], ["Al", 0.1925, 0.7725, 0.8051], ["N", 0.8829, 0.8263, 0.2474], ["Al", 0.9349, 0.7046, 0.6041], ["N", 0.3558, 0.5647, 0.7729], ["N", 0.5332, 0.707, 0.2677], ["O", 0.1501, 0.633, 0.7659], ["N", 0.9078, 0.9433, 0.76], ["O", 0.4039, 0.8657, 0.4605], ["O", 0.9461, 0.4219, 0.2881], ["Dy", 0.2348, 0.1006, 0.4039], ["N", 0.2535, 0.523, 0.3254], ["Al", 0.6329, 0.1997, 0.5462], ["O", 0.601, 0.8822, 0.3969], ["O", 0.8006, 0.6492, 0.8999], ["Dy", 0.5798, 0.0527, 0.426], ["Dy", 0.2714, 0.3667, 0.8277], ["Dy", 0.9446, 0.2662, 0.8645], ["N", 0.128, 0.9145, 0.8894], ["Dy", 0.9815, 0.0514, 0.2758], ["O", 0.6563, 0.3479, 0.5165], ["Al", 0.4088, 0.5739, 0.5526], ["Al", 0.5118, 0.1726, 0.3356], ["Al", 0.0146, 0.8972, 0.509], ["O", 0.6076, 0.6813, 0.7051], ["N", 0.0773, 0.4524, 0.6915], ["O", 0.2449, 0.9123, 0.7642], ["Al", 0.1787, 0.4975, 0.7527], ["O", 0.2427, 0.5759, 0.4424], ["Dy", 0.2151, 0.4205, 0.6432], ["N", 0.2206, 0.5208, 0.565], ["Dy", 0.9838, 0.6604, 0.8958], ["O", 0.809, 0.82, 0.3893], ["O", 0.9972, 0.5855, 0.6094], ["Dy", 0.6019, 0.4239, 0.3955], ["O", 0.8106, 0.91, 0.6357], ["O", 0.3867, 0.4276, 0.6942], ["Dy", 0.2719, 0.3256, 0.3221], ["O", 0.8848, 0.9441, 0.5182], ["Dy", 0.9108, 0.5501, 0.3471], ["N", 0.3898, 0.0891, 0.6753], ["N", 0.8405, 0.5876, 0.4223], ["Dy", 0.7256, 0.7595, 0.5607], ["O", 0.0191, 0.7215, 0.8151], ["N", 0.4074, 0.2684, 0.4465], ["N", 0.1287, 0.1989, 0.6665], ["Dy", 0.0206, 0.0459, 0.6084], ["Dy", 0.8357, 0.7876, 0.6976], ["Al", 0.1707, 0.5402, 0.38], ["N", 0.0709, 0.3517, 0.7952], ["O", 0.2884, 0.772, 0.8545], ["Al", 0.775, 0.953, 0.3833], ["Dy", 0.8503, 0.5315, 0.4993], ["Al", 0.3396, 0.3827, 0.4373], ["O", 0.1529, 0.0809, 0.321], ["O", 0.4344, 0.5392, 0.8728], ["O", 0.7774, 0.9625, 0.3155], ["O", 0.7822, 0.0935, 0.8007], ["Dy", 0.0828, 0.9622, 0.8073], ["O", 0.0349, 0.3074, 0.4811], ["Dy", 0.1864, 0.7595, 0.4612], ["Al", 0.1664, 0.466, 0.499], ["Al", 0.7683, 0.0477, 0.633], ["O", 0.4455, 0.2818, 0.3332], ["Al", 0.1082, 0.4418, 0.2749], ["O", 0.7672, 0.6495, 0.6253], ["N", 0.0817, 0.8912, 0.4447], ["O", 0.6001, 0.9349, 0.6126], ["O", 0.6869, 0.2463, 0.6092], ["N", 0.3082, 0.8085, 0.668], ["O", 0.2419, 0.7946, 0.5507], ["Dy", 0.8436, 0.3554, 0.6683], ["O", 0.458, 0.1008, 0.5661], ["Dy", 0.476, 0.9028, 0.5432], ["Al", 0.022, 0.27, 0.4143], ["O", 0.1548, 0.6881, 0.3769], ["O", 0.9925, 0.7682, 0.3393], ["H", 0.5406, 0.6658, 0.234], ["H", 0.8375, 0.8104, 0.2128], ["H", 0.8281, 0.1609, 0.2129], ["H", 0.9399, 0.7812, 0.2451], ["H", 0.176, 0.3086, 0.9285], ["H", 0.115, 0.9718, 0.9157], ["H", 0.2251, 0.9364, 0.8952], ["H", 0.8985, 0.9574, 0.8931]]}, "structure_after_r2scan": {"lattice_angstrom": [[11.46, 0.0, 0.0], [-5.73, 9.924, 0.0], [0.0, 0.0, 26.397]], "sites_fractional": [["Mo", 0.0791, 0.6215, 0.0735], ["Se", 0.7432, 0.2891, 0.0084], ["Se", 0.7458, 0.2901, 0.1355], ["Mo", 0.2448, 0.955, 0.0728], ["Se", 0.913, 0.6227, 0.0109], ["Se", 0.9107, 0.622, 0.1358], ["Mo", 0.0788, 0.1232, 0.0724], ["Se", 0.7451, 0.789, 0.0087], ["Se", 0.7423, 0.7876, 0.1346], ["Mo", 0.2434, 0.4555, 0.0723], ["Se", 0.9118, 0.1225, 0.0086], ["Se", 0.9122, 0.1238, 0.1343], ["Mo", 0.4106, 0.788, 0.0731], ["Se", 0.0777, 0.4567, 0.0088], ["Se", 0.0764, 0.4529, 0.1357], ["Mo", 0.4122, 0.2893, 0.0726], ["Se", 0.0777, 0.9557, 0.0104], ["Se", 0.0787, 0.9566, 0.1356], ["Mo", 0.577, 0.6217, 0.0714], ["Se", 0.2462, 0.2893, 0.01], ["Se", 0.2451, 0.29, 0.1356], ["Mo", 0.745, 0.9554, 0.072], ["Se", 0.41, 0.6227, 0.0088], ["Se", 0.4095, 0.6199, 0.1349], ["Mo", 0.5786, 0.1233, 0.0728], ["Se", 0.2443, 0.7882, 0.0097], ["Se", 0.2447, 0.7881, 0.1366], ["Mo", 0.7438, 0.4548, 0.0723], ["Se", 0.4113, 0.1218, 0.0097], ["Se", 0.4115, 0.1226, 0.1358], ["Mo", 0.911, 0.7896, 0.0727], ["Se", 0.5777, 0.4548, 0.0088], ["Se", 0.578, 0.4566, 0.1353], ["Mo", 0.9103, 0.2896, 0.0712], ["Se", 0.5772, 0.9553, 0.01], ["Se", 0.5792, 0.9559, 0.1359], ["Dy", 0.479, 0.7112, 0.4398], ["O", 0.5418, 0.9793, 0.7382], ["Al", 0.3546, 0.6631, 0.2708], ["O", 0.0669, 0.5658, 0.5035], ["O", 0.747, 0.3037, 0.7542], ["Al", 0.8104, 0.9498, 0.8093], ["Al", 0.533, 0.2228, 0.6352], ["Dy", 0.1097, 0.6848, 0.6873], ["O", 0.4523, 0.6243, 0.6185], ["N", 0.8981, 0.1319, 0.3818], ["O", 0.6299, 0.3685, 0.6779], ["Dy", 0.2391, 0.8781, 0.3244], ["O", 0.4989, 0.5452, 0.4031], ["O", 0.344, 0.4599, 0.4943], ["N", 0.9371, 0.4517, 0.8707], ["O", 0.6019, 0.1243, 0.2938], ["N", 0.9188, 0.7342, 0.5359], ["O", 0.8623, 0.5582, 0.7229], ["Dy", 0.4666, 0.3215, 0.5272], ["Dy", 0.0032, 0.1756, 0.7337], ["Al", 0.7066, 0.1237, 0.7476], ["Dy", 0.4438, 0.7175, 0.8362], ["Dy", 0.8759, 0.1256, 0.5067], ["Dy", 0.5051, 0.794, 0.6723], ["O", 0.3946, 0.0428, 0.3702], ["Dy", 0.6477, 0.6027, 0.8509], ["O", 0.1458, 0.3057, 0.8955], ["O", 0.737, 0.5515, 0.3215], ["Dy", 0.5996, 0.9472, 0.2614], ["N", 0.0506, 0.845, 0.6476], ["O", 0.2246, 0.5636, 0.2267], ["O", 0.5598, 0.5402, 0.5521], ["O", 0.9395, 0.0195, 0.8593], ["Al", 0.4987, 0.5474, 0.7422], ["Dy", 0.2662, 0.9547, 0.6086], ["Al", 0.6888, 0.4264, 0.7393], ["Dy", 0.9493, 0.4933, 0.7913], ["N", 0.2121, 0.3003, 0.3968], ["O", 0.0193, 0.4153, 0.3822], ["Al", 0.1458, 0.6216, 0.5655], ["Dy", 0.8241, 0.2441, 0.3263], ["N", 0.6689, 0.0955, 0.5045], ["O", 0.8298, 0.1216, 0.2558], ["O", 0.6658, 0.8005, 0.8289], ["O", 0.1525, 0.0187, 0.5507], ["O", 0.9061, 0.1465, 0.5865], ["Dy", 0.7223, 0.7278, 0.3029], ["Dy", 0.319, 0.2207, 0.7066], ["O", 0.6679, 0.2615, 0.3779], ["Dy", 0.5667, 0.5102, 0.637], ["O", 0.216, 0.1829, 0.782], ["N", 0.8135, 0.15, 0.6911], ["O", 0.5286, 0.7423, 0.5203], ["Al", 0.3845, 0.9587, 0.7145], ["O", 0.1071, 0.2814, 0.277], ["O", 0.3753, 0.829, 0.2818], ["Al", 0.9486, 0.7883, 0.3998], ["N", 0.5879, 0.4755, 0.7782], ["O", 0.4407, 0.302, 0.6106], ["Al", 0.2041, 0.7776, 0.8046], ["N", 0.9039, 0.8719, 0.2527], ["Al", 0.9464, 0.7084, 0.6022], ["N", 0.3658, 0.5701, 0.7722], ["N", 0.5353, 0.71, 0.2568], ["O", 0.1609, 0.6391, 0.7648], ["N", 0.921, 0.947, 0.7591], ["O", 0.4074, 0.8739, 0.4615], ["O", 0.9606, 0.4294, 0.2854], ["Dy", 0.2497, 0.1138, 0.405], ["N", 0.2675, 0.536, 0.3217], ["Al", 0.6472, 0.2084, 0.5463], ["O", 0.6265, 0.9086, 0.413], ["O", 0.8054, 0.6489, 0.9007], ["Dy", 0.5691, 0.0604, 0.4291], ["Dy", 0.2787, 0.3729, 0.8269], ["Dy", 0.9533, 0.2693, 0.8611], ["N", 0.1408, 0.9232, 0.8912], ["Dy", 0.9887, 0.072, 0.3025], ["O", 0.6729, 0.3587, 0.5175], ["Al", 0.4185, 0.5793, 0.5512], ["Al", 0.5241, 0.185, 0.3346], ["Al", 0.0247, 0.905, 0.5068], ["O", 0.618, 0.6836, 0.704], ["N", 0.0915, 0.4608, 0.6891], ["O", 0.2544, 0.9178, 0.7636], ["Al", 0.1898, 0.5039, 0.7505], ["O", 0.2536, 0.5872, 0.4404], ["Dy", 0.2252, 0.4219, 0.6414], ["N", 0.2289, 0.5206, 0.5625], ["Dy", 0.9904, 0.6638, 0.8969], ["O", 0.829, 0.8356, 0.3801], ["O", 0.0098, 0.5908, 0.6083], ["Dy", 0.6245, 0.4427, 0.3914], ["O", 0.8197, 0.9114, 0.6355], ["O", 0.3954, 0.4336, 0.693], ["Dy", 0.2982, 0.3429, 0.3196], ["O", 0.8901, 0.946, 0.5144], ["Dy", 0.9322, 0.5709, 0.3419], ["N", 0.3996, 0.0939, 0.6742], ["N", 0.8606, 0.602, 0.4188], ["Dy", 0.7364, 0.766, 0.5604], ["O", 0.0314, 0.7267, 0.8169], ["N", 0.4318, 0.2841, 0.4444], ["N", 0.14, 0.2008, 0.6668], ["Dy", 0.0325, 0.0442, 0.6101], ["Dy", 0.8465, 0.7862, 0.6973], ["Al", 0.1868, 0.5555, 0.3769], ["N", 0.0803, 0.3586, 0.7933], ["O", 0.3014, 0.7789, 0.8537], ["Al", 0.7743, 0.9542, 0.3806], ["Dy", 0.863, 0.5409, 0.4966], ["Al", 0.3644, 0.3983, 0.4349], ["O", 0.1808, 0.0922, 0.3248], ["O", 0.4417, 0.5462, 0.8725], ["O", 0.7233, 0.926, 0.3166], ["O", 0.7941, 0.098, 0.8003], ["Dy", 0.0956, 0.9681, 0.8067], ["O", 0.0448, 0.3097, 0.4753], ["Dy", 0.1908, 0.7631, 0.46], ["Al", 0.1771, 0.47, 0.4952], ["Al", 0.7802, 0.0506, 0.6328], ["O", 0.4713, 0.3033, 0.33], ["Al", 0.1216, 0.4456, 0.2731], ["O", 0.7791, 0.6538, 0.6234], ["N", 0.0937, 0.902, 0.4426], ["O", 0.6119, 0.9399, 0.6122], ["O", 0.6975, 0.2518, 0.6097], ["N", 0.3208, 0.8152, 0.6668], ["O", 0.2526, 0.7972, 0.5507], ["Dy", 0.8525, 0.3594, 0.6689], ["O", 0.4701, 0.109, 0.5637], ["Dy", 0.4867, 0.9095, 0.5435], ["Al", 0.0458, 0.2832, 0.4077], ["O", 0.1747, 0.7053, 0.3746], ["O", 0.0164, 0.7855, 0.3359], ["H", 0.5297, 0.6561, 0.2251], ["H", 0.8771, 0.8819, 0.2169], ["H", 0.8714, 0.1899, 0.2301], ["H", 0.9693, 0.837, 0.2487], ["H", 0.1941, 0.3648, 0.9233], ["H", 0.1444, 0.9915, 0.9167], ["H", 0.2336, 0.9312, 0.8941], ["H", 0.9269, 0.9793, 0.8924]]}, "definitions": "The barrier for holes is the channel's valence edge less the insulator's, and that for electrons is the insulator's conduction edge less the channel's. By our own rule, the glass's valence edge passes over one filled level for every 20 anions, which in oxides usually puts it 0.2 to 0.7 eV under the highest, and with nitrogen can put it further. Its conduction edge passes over up to as many empty levels that are spread over fewer than ten atoms.", "run_times": ["r²SCAN and HSE06 on the channel in our DFT code, 2 runs (3 to 12 atoms): 10 to 58 s each on 16 vCPUs (AMD EPYC).", "melt, quench and vibrations of the glass with PET-MAD, 6 runs (108 atoms): 2,510 to 3,052 s each on 4 vCPUs (AMD EPYC).", "r²SCAN relaxation of the glass in our DFT code, 6 runs (108 atoms): 122 to 283 s each on 16 vCPUs (AMD EPYC).", "levels of the glass in our DFT code, once with HSE06 and twice with dielectric-dependent PBE0, 6 runs (108 atoms): 215 to 711 s each on 16 vCPUs (AMD EPYC, Intel Xeon).", "melt and quench of the film with PET-MAD, 16 runs (143 atoms): 2,087 to 2,747 s each on 4 vCPUs (AMD EPYC).", "relaxation of the sheet on the film with PET-MAD and D3, 16 runs (179 atoms): 453 to 645 s each on 4 vCPUs (AMD EPYC).", "r²SCAN+rVV10 relaxation of the stack in our DFT code, 16 runs (179 atoms): 103 to 230 s each on 16 vCPUs (AMD EPYC, Intel Xeon)."]}